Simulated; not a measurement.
{"formula": "CuMgScTe3", "space_group": "P2_1/m", "property": "refractive index and optical absorption", "method": {"name": "r²SCAN+rVV10 by independent particles, moved to HSE06's gap, without excitons, local fields, phonons or spin–orbit coupling", "program": "dft", "known_error": "In our tests on 54 crystals with direct gaps over 1.2 eV, it missed the refractive index measured below the gap by 3% on average, while Abbe numbers were about a quarter too high, and absorption near the edge was often only half the measured."}, "notes": ["The onsets share the error of HSE06's gap. In our tests on 80 compounds of Cu or Ag, HSE06 missed the measured gap by 0.35 eV on average, and was usually too narrow.", "Coordinates of k are in the reciprocal axes of the conventional cell.", "The remaining notes are on the crystal's structure and ground state.", "r²SCAN+rVV10 puts Cu's and Ag's filled d levels too high, so such a compound's gap is typically 0.6 to 1.1 eV too narrow, and can close.", "With spin–orbit coupling a gap in r²SCAN+rVV10 is usually too narrow, so it needn't be nearer the real one than the gap without."], "caution": "Some of these results are doubtful; see the notes after them.", "values": {"refractive_index_at_long_wavelengths": 3.23, "electronic_permittivity": 10.4, "refractive_index_at_589_nm": 4.06, "refractive_index_at_589_nm_by_polarisation": {"at 39° from c": 3.72, "along b": 4.03, "at 50° from a": 4.41}, "birefringence_at_long_wavelengths": 0.133, "birefringence_at_589_nm": 0.699, "abbe_number": null, "onset_of_direct_absorption_at_1_per_μm_eV": 1.57, "onset_above_band_gap_eV": 0.57, "onset_of_direct_absorption_at_10_per_μm_eV": 2.18, "direct_absorption_at_589_nm_per_μm": 7.1, "efficiency_of_an_ideal_solar_cell_0.5_μm_thick_by_direct_absorption_percent": 19.0}, "structure": {"cell": {"a": 7.963, "b": 4.016, "c": 9.65, "beta": 101.85}, "sites": [["Cu", "2e", 0.0738, 0.25, 0.0751], ["Mg", "2e", 0.1995, 0.25, 0.7858], ["Sc", "2e", 0.6761, 0.25, 0.6742], ["Te", "2e", 0.07, 0.25, 0.3452], ["Te", "2e", 0.5953, 0.25, 0.3545], ["Te", "2e", 0.7303, 0.25, 0.9798]], "relaxed_in": "r²SCAN+rVV10", "starting_structure": "a calculated one from the Open Quantum Materials Database"}, "ground_state": {"method": "r²SCAN+rVV10", "program": "dft", "energy_above_hull_meV_per_atom": 78, "magnetic_order": "none"}, "notes_on_the_results": {"notes": ["Every transition is moved up by 0.53 eV, which makes the least direct gap 1.04 eV, as in HSE06. The band gap in HSE06 is 1.00 eV, and without phonons nothing is absorbed between the two.", "The transition across r²SCAN+rVV10's least direct gap, at the zone-boundary point k = (0, 0, 0.5), is forbidden or nearly so: its Kane energy 2|p|²/m is under 0.01 eV. The first transition at that point whose mean Kane energy is 1 eV or more lies 0.99 eV higher.", "Direct absorption that is under 1 per μm, but can still matter in a thick piece, begins at the least direct gap of 1.04 eV.", "Some polarisation reaches 1 per μm at 1.52 eV, and at 1.81 eV all of them do, a spread of 0.29 eV. The first polarisation lies along b and the last nearly perpendicular to the ab plane, 90° apart.", "Up to 8 eV, the mean ε₂, smoothed by 0.1 eV, has peaks of 12 at 2.9 eV and 11 at 5.2 eV.", "Light of 589 nm lies above the direct gap, so the index there is the real part of a complex one, which we haven't tested and which can change fast with the wavelength. The mean index rises by 0.1861 from 656 to 486 nm, for an Abbe number of 16.5, which doesn't count, since the crystal absorbs at or near those wavelengths.", "Sunlight (AM1.5G) offers 48.2 mA/cm² above the band gap of 1.00 eV, of which a film 500 nm thick on a mirror, with no reflection at its front, absorbs 29.6. With only the radiative loss of a perfect absorber with that gap, a film's efficiency would be 19.0%. That is as uncertain as the absorption near the edge.", "The shift exceeds the gap that it corrects, so the strength of the absorption near the edge is uncertain. If p, d or f levels of Te form a band edge, spin–orbit coupling mixes them, which can brighten a weak or forbidden transition, though not one that parity forbids, and can shrink the spread between polarisations.", "Spin–orbit coupling, which is left out, narrows the least direct gap by 0.14 eV, and may move the onsets by as much."]}, "run_times": {"this_property": ["HSE06 single point with band energies, 2 runs (12 atoms, 70 k-points): 36 s (bands at 1 k-point) and 44 s (bands at 4 k-points) on 16 vCPUs (AMD EPYC).", "HSE06 single point (12 atoms, 70 k-points): 34 s on 16 vCPUs (AMD EPYC).", "r²SCAN+rVV10 single point with independent-particle optics (12 atoms, 120 k-points, 60-point k-mesh for the optics, 154 bands, k·p interpolation between the k-points): 25 s on 16 vCPUs (AMD EPYC).", "r²SCAN+rVV10 single point with independent-particle optics (12 atoms, 120 k-points, 1 k-point for the optics, 29 empty bands): 25 s on 16 vCPUs (AMD EPYC).", "Together these used 44 vCPU-minutes."]}}